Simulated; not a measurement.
{"formula": "Fr2LiBiBr6", "space_group": "Fm-3m", "property": "refractive index and optical absorption", "method": {"name": "r²SCAN with spin–orbit coupling, by independent particles, with the shift that would give HSE06's gap without the coupling, and without excitons, local fields or phonons", "program": "dft", "known_error": "In our tests it missed 15 measured gaps of compounds of Tl, Pb or Bi by 0.4 eV on average, mostly too low, and eight refractive indices were 4% too high."}, "notes": ["Each transition is smeared by 0.1 eV, which limits how well an onset is placed.", "The remaining notes are on the crystal's structure and ground state.", "Nearly all the compounds of Fr from which the hull is built are copies of like elements' compounds, so a missing competing phase is likelier than usual.", "Without spin–orbit coupling, the gap in r²SCAN+rVV10 of a compound of Pb, Bi or Po can be far wider than the real one, as it is in PbTe and Bi₂Te₃.", "With spin–orbit coupling a gap in r²SCAN+rVV10 is usually too narrow, so it needn't be nearer the real one than the gap without."], "structure": {"cell": {"a": 11.126}, "sites": [["Fr", "8c", 0.25, 0.25, 0.25], ["Li", "4a", 0, 0, 0], ["Bi", "4b", 0.5, 0.5, 0.5], ["Br", "24e", 0.2444, 0, 0]], "relaxed_in": "r²SCAN+rVV10", "starting_structure": "a guess, made by putting other elements into another crystal's structure, with its cell estimated from like compounds, by learned potentials and a fit to DFT's volumes"}, "values": {"refractive_index_at_long_wavelengths": 2.05, "electronic_permittivity": 4.19, "refractive_index_at_589_nm": 2.18, "abbe_number": 8.7, "onset_of_direct_absorption_at_1_per_μm_eV": 3.12, "onset_above_band_gap_eV": 0.38, "onset_of_direct_absorption_at_10_per_μm_eV": 3.25, "direct_absorption_at_589_nm_per_μm": 0, "efficiency_of_an_ideal_solar_cell_0.5_μm_thick_by_direct_absorption_percent": 3.2}, "ground_state": {"method": "r²SCAN+rVV10", "program": "dft", "energy_above_hull_meV_per_atom": 0, "magnetic_order": "none"}, "notes_on_the_results": {"notes": ["Every transition is moved up by 0.40 eV, which without the coupling would make the least direct gap 4.10 eV, as in HSE06. The coupling narrows r²SCAN's least direct gap by 1.10 eV, to 2.61 eV, which the shift makes 3.01 eV. It narrows r²SCAN's band gap by 0.94 eV, and the same change turns the 3.68 eV in HSE06 into 2.75 eV.", "Up to 10 eV, the mean ε₂, smoothed by 0.1 eV, has peaks of 5.7 at 3.4 eV, 2.8 at 4.1 eV, 4.5 at 5.1 eV and 4.9 at 8.7 eV.", "Sunlight (AM1.5G) offers 3.6 mA/cm² above the band gap of 2.75 eV, of which a film 500 nm thick on a mirror, with no reflection at its front, absorbs 1.4 by direct transitions. With only the radiative loss of a perfect absorber with that gap, a film's efficiency would be 3.2%.", "Without the coupling, by the same functional and shift, absorption would reach 1 per μm at 4.10 eV, which is 0.42 eV above its band gap of 3.68 eV; the index at 589 nm would be 2.09; the Abbe number would be 15.8; a film's efficiency would be 0.0%."]}, "run_times": {"this_property": ["r²SCAN single point, 2 runs (10 atoms): 5 s (3×3×3 k-mesh) and 20 s (5×5×5 k-mesh) on 4 vCPUs (Intel Xeon).", "r²SCAN single point with band energies, 2 runs (10 atoms, 3×3×3 k-mesh): 15 s (bands at 22 k-points) and 18 s (bands at 13 k-points) on 4 vCPUs (Intel Xeon).", "HSE06 single point with band energies (10 atoms, 16 k-points, bands at 3 k-points): 16 s on 16 vCPUs (Intel Xeon).", "r²SCAN+SOC single point with band energies (10 atoms, 3×3×3 k-mesh, with a search for the band edges over many further k-points): 72 s on 16 vCPUs (Intel Xeon).", "r²SCAN+SOC single point with independent-particle optics (10 atoms, 4×4×4 k-mesh, 24×24×24 k-mesh for the optics, 120 empty bands): 51 min on 32 vCPUs (Intel Xeon).", "r²SCAN single point with independent-particle optics (10 atoms, 4×4×4 k-mesh, 24×24×24 k-mesh for the optics, 60 empty bands): 4.9 min on 16 vCPUs (Intel Xeon).", "r²SCAN single point with independent-particle optics (10 atoms, 4×4×4 k-mesh, 60 empty bands, k·p interpolation between the k-points): 4.7 min on 4 vCPUs (Intel Xeon).", "Together these used 29 vCPU-hours."]}}